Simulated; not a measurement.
{"formula": "Pd3Pt3Cu2", "space_group": "Pmmm", "property": "relaxed structure and formation energy", "method": {"name": "r²SCAN", "program": "dft", "known_error": "On alloys and other crystals with few anions or none in our tests, it missed measured formation enthalpies by 0.05 eV per atom and volumes by 1.5% on average. Its competing phases and elements may have used any of our builds. Put on one zero, their energies agreed within 0.13 meV per atom in nine of ten, but about one magnetic run in fifty ended in another state."}, "notes": ["A learned potential took the relaxation's first steps, and DFT finished it. No distortion of lower symmetry was looked for, except any that an order of spins or orbitals brings, so the crystal may be unstable against one.", "The values with spin–orbit coupling rest on a further run, with no atom moved. All the others leave it out.", "The hull is built from a list of measured and predicted phases of these elements, in the same method. Most of those were relaxed by a learned potential and then loosely by DFT, which in a few left the potential's cell as it was.", "In our tests the cohesive energies of 22 transition metals missed by 0.4 eV per atom on average, and a compound carries its elements' errors in proportion.", "The states at the Fermi level are averaged over about 0.1 eV.", "A label such as Pd1 counts that element's sites, in the structure's order.", "The formation energy is relative to fcc Pd (ferromagnetic in r²SCAN, unlike the real metal; the moments lower that metal by about 10 meV per Pd atom), fcc Pt and fcc Cu.", "Our list of phases has no other structure of this formula, so none was compared."], "structure": {"cell": {"a": 3.846, "b": 3.87, "c": 7.667}, "sites": [["Pd", "1a", 0, 0, 0], ["Pd", "1c", 0, 0, 0.5], ["Pd", "1f", 0.5, 0.5, 0], ["Pt", "1h", 0.5, 0.5, 0.5], ["Pt", "2r", 0, 0.5, 0.2498], ["Cu", "2s", 0.5, 0, 0.2495]], "relaxed_in": "r²SCAN", "before_relaxation": {"source": "a calculated one from the Alexandria database", "space_group": "Pmmm", "cell": {"a": 3.89, "b": 3.937, "c": 7.711}, "sites": [["Pd", "1a", 0, 0, 0], ["Pd", "1c", 0, 0, 0.5], ["Pd", "1f", 0.5, 0.5, 0], ["Pt", "1h", 0.5, 0.5, 0.5], ["Pt", "2r", 0, 0.5, 0.2501], ["Cu", "2s", 0.5, 0, 0.2498]]}}, "values": {"formation_energy_eV_per_atom": -0.105, "energy_above_hull_meV_per_atom": 7, "cohesive_energy_eV_per_atom": 4.75, "band_gap_eV": 0.0, "states_at_fermi_level_per_eV_per_atom": 0.89, "unenhanced_sommerfeld_coefficient_mJ_per_K2_per_mol_of_atoms": 2.1, "density_g_per_cm3": 15.01, "volume_Å3_per_atom": 14.26, "magnetic_order": "none", "formation_energy_with_spin_orbit_eV_per_atom": -0.098, "band_gap_with_spin_orbit_eV": 0.0, "states_at_fermi_level_with_spin_orbit_per_eV_per_atom": 0.92, "dimensions_of_bonding": 3, "is_polar": false, "nearest_neighbours_Å": {"Pd–Cu": 2.71, "Pd–Pt": 2.71, "Pt–Pt": 2.72}, "neighbours": {"Pd1": "4 Cu at 2.71 Å, 4 Pt at 2.72 Å and 4 Pd at 2.73 Å [cuboctahedron]", "Pd2": "4 Cu at 2.72 Å and 8 Pt (4 at 2.72 and 4 at 2.73 Å) [cuboctahedron]", "Pd3": "4 Pt at 2.71 Å, 4 Cu at 2.72 Å and 4 Pd at 2.73 Å [cuboctahedron]", "Pt1": "4 Pt at 2.72 Å, 4 Cu at 2.73 Å and 4 Pd at 2.73 Å [cuboctahedron]", "Pt2": "6 Pd (2 at 2.71 and 4 at 2.72 Å), 2 Pt at 2.72 Å and 4 Cu at 2.73 Å [cuboctahedron]", "Cu": "6 Pd (2 at 2.71 and 4 at 2.72 Å) and 6 Pt at 2.73 Å [cuboctahedron]"}, "shortest_distances_of_other_pairs_Å": {"Cu–Cu": 3.83}, "lowest_mixture_of_other_formulas": [{"formula": "Pd2PtCu", "space_group": "Cmmm", "share_of_atoms": 0.5, "formation_energy_eV_per_atom": -0.102, "structure_is_from": "Alexandria"}, {"formula": "PdPt2Cu", "space_group": "Imma", "share_of_atoms": 0.5, "formation_energy_eV_per_atom": -0.122, "structure_is_by_analogy": true}], "energy_above_that_mixture_meV_per_atom": 7}, "notes_on_the_results": {"notes": ["The relaxed crystal is itself among the listed phases, one from Alexandria.", "No lower state came from starting with parallel or opposed spins."]}, "run_times": {"relaxation_and_ground_state": ["The learned potential PET-MAD, first guess at the structure, which DFT may not use (8 atoms): 13 s on 4 vCPUs (Intel Xeon).", "r²SCAN single point, 20 runs (8 atoms): from 11 s (300 k-points, light settings) to 31 s (294 k-points, spin-polarised, light settings) on 4 vCPUs (AMD EPYC), summing to 6.5 min.", "r²SCAN single point, 2 runs (16 atoms, spin-polarised, light settings): 14 s (150 k-points) and 22 s (160 k-points) on 16 vCPUs (AMD EPYC).", "r²SCAN relaxation, 2 runs (8 atoms): 10 s (320 k-points, 5 steps) and 12 s (800 k-points, 4 steps) on 16 vCPUs (AMD EPYC).", "r²SCAN single point with band energies (8 atoms, 392 k-points, bands at 304 k-points): 10 s on 16 vCPUs (AMD EPYC).", "r²SCAN single point with density of states (8 atoms, 160 k-points, 1,280-point k-mesh for the density of states): 24 s on 4 vCPUs (AMD EPYC).", "r²SCAN+SOC single point with density of states (8 atoms, 160 k-points, 1,280-point k-mesh for the density of states): 30 s on 16 vCPUs (AMD EPYC).", "Together these used 55 vCPU-minutes."]}}